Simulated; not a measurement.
{"formula": "Na2MgPt2O6", "space_group": "C2/m", "property": "relaxed structure and formation energy", "method": {"name": "r²SCAN", "program": "our DFT code", "known_error": "On oxides and halides in our tests, it missed measured formation enthalpies by 0.07 eV per atom and volumes by 1% on average. Its competing phases and elements may have used any of our builds. Put on one zero, their energies agreed within 0.13 meV per atom in nine of ten, but about one magnetic run in fifty ended in another state."}, "notes": ["A learned potential took the relaxation's first steps, and DFT finished it. No distortion of lower symmetry was looked for, except any that an order of spins or orbitals brings, so the crystal may be unstable against one.", "The values with spin–orbit coupling rest on a further run, with no atom moved. All the others leave it out. In our tests on six compounds, our DFT code and VASP differed by 0.01 eV per atom on average in the coupling's effect on the formation energy.", "The hull is built from a list of measured and predicted phases of these elements, in the same method. Most of those were relaxed by a learned potential and then loosely by DFT, which in a few left the potential's cell as it was.", "In our tests the cohesive energies of 22 transition metals missed by 0.4 eV per atom on average, and a compound carries its elements' errors in proportion.", "A label such as O1 counts that element's sites, in the structure's order.", "The formation energy is relative to bcc Na, hcp Mg, fcc Pt and O₂ molecules.", "Our list of phases has no other structure of this formula, so none was compared.", "In our tests on compounds of Rh, Ir, Pd, Pt or Au with oxygen or a halogen, the gap in r²SCAN was typically 30 to 50% narrower than HSE06's, which may itself be too wide."], "values": {"formation_energy_eV_per_atom": -1.49, "energy_above_hull_meV_per_atom": 0, "cohesive_energy_eV_per_atom": 4.42, "band_gap_eV": 2.39, "gap_is_direct": false, "least_direct_gap_eV": 2.64, "density_g_per_cm3": 7.05, "volume_Å3_per_atom": 11.91, "magnetic_order": "none", "formation_energy_with_spin_orbit_eV_per_atom": -1.506, "band_gap_with_spin_orbit_eV": 2.31, "least_direct_gap_with_spin_orbit_eV": 2.49, "dimensions_of_bonding": 3, "is_polar": false, "nearest_neighbours_Å": {"Pt–O": 2.03, "Mg–O": 2.05, "Na–O": 2.38}, "neighbours": {"Na": "6 O (2 at 2.38, 2 at 2.41 and 2 at 2.42 Å) [NaO₆ octahedron, angles 77 to 102°]", "Mg": "6 O (2 at 2.05 and 4 at 2.11 Å) [MgO₆ octahedron, angles 81 to 99°]", "Pt": "6 O (2 at 2.03 and 4 at 2.04 Å) [PtO₆ octahedron, angles 82 to 98°]", "O1": "2 Pt at 2.04 Å, 1 Mg at 2.05 Å and 2 Na at 2.41 Å", "O2": "2 Pt at 2.03 and 2.04 Å, 1 Mg at 2.11 Å and 2 Na at 2.38 and 2.42 Å"}, "shortest_distances_of_other_pairs_Å": {"Mg–Pt": 3.05, "Na–Na": 3.06, "Pt–Pt": 3.06, "Na–Pt": 3.2, "Na–Mg": 3.21}, "lowest_mixture_of_other_formulas": [{"formula": "Na2PtO3", "space_group": "Fddd", "share_of_atoms": 0.545, "formation_energy_eV_per_atom": -1.335, "structure_is_from": "the Materials Project"}, {"formula": "Mg2PtO4", "space_group": "C2", "share_of_atoms": 0.318, "formation_energy_eV_per_atom": -2.009, "structure_is_by_analogy": true}, {"formula": "PtO2", "space_group": "Pnnm", "share_of_atoms": 0.136, "formation_energy_eV_per_atom": -0.625, "structure_is_from": "the Materials Project"}], "energy_above_that_mixture_meV_per_atom": -38}, "structure": {"cell": {"a": 5.277, "b": 9.269, "c": 5.644, "beta": 108.39}, "sites": [["Na", "4g", 0, 0.1653, 0], ["Mg", "2c", 0, 0, 0.5], ["Pt", "4h", 0, 0.3347, 0.5], ["O", "4i", 0.2698, 0, 0.3071], ["O", "8j", 0.2331, 0.1729, 0.694]], "relaxed_in": "r²SCAN", "before_relaxation": {"source": "a calculated one from the Alexandria database", "space_group": "C2/m", "cell": {"a": 5.35, "b": 9.409, "c": 5.753, "beta": 108.52}, "sites": [["Na", "4g", 0, 0.1663, 0], ["Mg", "2c", 0, 0, 0.5], ["Pt", "4h", 0, 0.3349, 0.5], ["O", "4i", 0.2695, 0, 0.3088], ["O", "8j", 0.2333, 0.1732, 0.6927]]}}, "notes_on_the_results": {"notes": ["Through its 6 O, Na shares edges with 3 Na, 2 Mg and 4 Pt, and corners with 2 Mg and 4 Pt. Through its 6 O, Mg shares edges with 4 Na and 6 Pt, and corners with 4 Na. Through its 6 O, Pt shares edges with 4 Na, 3 Mg and 3 Pt, and corners with 4 Na.", "The relaxed crystal is itself among the listed phases, one from Alexandria.", "No moments survive from a start with parallel spins.", "The band gap is indirect, from the zone-boundary point k = (0, 1, 0) to a point near k = (0.7, 0, −0.32). The least direct gap lies at a point near k = (0.17, 0.92, 0.31). Here k is in the reciprocal axes of the conventional cell."]}, "run_times": {"relaxation_and_ground_state": ["The learned potential PET-MAD, first guess at the structure, which DFT may not use (11 atoms): 11 s on 4 vCPUs (AMD EPYC).", "Our DFT code, r²SCAN single point, 3 runs (11 atoms): from 15 s (45 k-points) to 23 s (288 k-points) on 4 vCPUs (Intel Xeon), summing to 55 s.", "Our DFT code, r²SCAN relaxation (11 atoms, 80 k-points, 5 steps): 18 s on 4 vCPUs (Intel Xeon).", "Our DFT code, r²SCAN single point with band energies (11 atoms, 80 k-points, bands at 151 k-points): 9 s on 16 vCPUs (Intel Xeon).", "Our DFT code, r²SCAN single point with band energies (11 atoms, 80 k-points, bands at 41 k-points): 15 s on 4 vCPUs (Intel Xeon).", "Our DFT code, r²SCAN+SOC single point with band energies (11 atoms, 45 k-points, bands at 14 k-points): 12 s on 16 vCPUs (Intel Xeon).", "Together these used 12 vCPU-minutes."]}}